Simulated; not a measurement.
{"formula": "Tl8Pb", "space_group": "I4/mmm", "property": "relaxed structure and formation energy", "method": {"name": "r²SCAN", "program": "dft", "known_error": "On alloys and other crystals with few anions or none in our tests, it missed measured formation enthalpies by 0.05 eV per atom and volumes by 1.5% on average. Its competing phases and elements may have used any of our builds. Put on one zero, their energies agreed within 0.13 meV per atom in nine of ten, but about one magnetic run in fifty ended in another state."}, "notes": ["A learned potential took the relaxation's first steps, and DFT finished it. No distortion of lower symmetry was looked for, except any that an order of spins or orbitals brings, so the crystal may be unstable against one.", "The values with spin–orbit coupling rest on a further run, with no atom moved. All the others leave it out.", "The hull is built from a list of measured and predicted phases of these elements, in the same method. Most of those were relaxed by a learned potential and then loosely by DFT, which in a few left the potential's cell as it was.", "Without spin–orbit coupling, which lowers free atoms of Tl, Pb, Bi and Po, the cohesive energy is too high.", "The states at the Fermi level are averaged over about 0.1 eV.", "A label such as Tl1 counts that element's sites, in the structure's order.", "The formation energy is relative to hcp Tl and fcc Pb.", "Our list of phases has no other structure of this formula, so none was compared."], "values": {"formation_energy_eV_per_atom": 0.006, "energy_above_hull_meV_per_atom": 11, "cohesive_energy_eV_per_atom": 2.16, "band_gap_eV": 0.0, "states_at_fermi_level_per_eV_per_atom": 0.42, "unenhanced_sommerfeld_coefficient_mJ_per_K2_per_mol_of_atoms": 0.99, "density_g_per_cm3": 11.23, "volume_Å3_per_atom": 30.27, "magnetic_order": "none", "formation_energy_with_spin_orbit_eV_per_atom": 0.005, "band_gap_with_spin_orbit_eV": 0.0, "states_at_fermi_level_with_spin_orbit_per_eV_per_atom": 0.4, "dimensions_of_bonding": 3, "is_polar": false, "nearest_neighbours_Å": {"Tl–Tl": 3.39, "Tl–Pb": 3.4}, "neighbours": {"Tl1": "2 Pb at 3.40 Å and 6 Tl (4 at 3.40 and 2 at 3.41 Å)", "Tl2": "8 Tl (4 at 3.39 and 4 at 3.40 Å)", "Pb": "8 Tl at 3.40 Å"}, "shortest_distances_of_other_pairs_Å": {"Pb–Pb": 3.86}, "lowest_mixture_of_other_formulas": [{"formula": "Tl", "share_of_atoms": 0.8}, {"formula": "Tl4Pb5", "space_group": "I4/mmm", "share_of_atoms": 0.2, "formation_energy_eV_per_atom": -0.023, "structure_is_from": "Alexandria"}], "energy_above_that_mixture_meV_per_atom": 11}, "structure": {"cell": {"a": 11.878, "c": 3.863}, "sites": [["Tl", "8h", 0.3335, 0.3335, 0], ["Tl", "8i", 0.3338, 0, 0], ["Pb", "2a", 0, 0, 0]], "relaxed_in": "r²SCAN", "before_relaxation": {"source": "a calculated one from the Alexandria database", "space_group": "I4/mmm", "cell": {"a": 12.044, "c": 3.85}, "sites": [["Tl", "8h", 0.333, 0.333, 0], ["Tl", "8i", 0.3333, 0, 0], ["Pb", "2a", 0, 0, 0]]}}, "notes_on_the_results": {"notes": ["The relaxed crystal is itself among the listed phases, one from Alexandria.", "No moments survive from a start with parallel spins."]}, "run_times": {"relaxation_and_ground_state": ["The learned potential PET-MAD, first guess at the structure, which DFT may not use (9 atoms): 13 s on 4 vCPUs (AMD EPYC).", "r²SCAN single point, 3 runs (9 atoms): from 9 s (135 k-points, light settings) to 15 s (135 k-points, spin-polarised, light settings) on 4 vCPUs (Intel Xeon), summing to 38 s.", "r²SCAN relaxation, 2 runs (9 atoms): 15 s (375 k-points, 5 steps) and 18 s (160 k-points, 8 steps) on 16 vCPUs (Intel Xeon).", "r²SCAN single point with band energies (9 atoms, 160 k-points, bands at 96 k-points): 9 s on 16 vCPUs (Intel Xeon).", "r²SCAN single point with density of states (9 atoms, 81 k-points, 648-point k-mesh for the density of states): 24 s on 4 vCPUs (Intel Xeon).", "r²SCAN+SOC single point with density of states (9 atoms, 81 k-points, 648-point k-mesh for the density of states): 23 s on 16 vCPUs (Intel Xeon).", "Together these used 22 vCPU-minutes."]}}